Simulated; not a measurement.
{"formula": "CaPdAu", "space_group": "Imma", "property": "relaxed structure and formation energy", "method": {"name": "r²SCAN", "program": "our DFT code", "known_error": "On alloys and other crystals with few anions or none in our tests, it missed measured formation enthalpies by 0.05 eV per atom and volumes by 1.5% on average. Its competing phases and elements may have used any of our builds. Put on one zero, their energies agreed within 0.13 meV per atom in nine of ten, but about one magnetic run in fifty ended in another state."}, "notes": ["A learned potential took the relaxation's first steps, and DFT finished it. No distortion of lower symmetry was looked for, except any that an order of spins or orbitals brings, so the crystal may be unstable against one.", "The values with spin–orbit coupling rest on a further run, with no atom moved. All the others leave it out. In our tests on six compounds, our DFT code and VASP differed by 0.01 eV per atom on average in the coupling's effect on the formation energy.", "The hull is built from a list of measured and predicted phases of these elements, in the same method. Most of those were relaxed by a learned potential and then loosely by DFT, which in a few left the potential's cell as it was.", "In our tests the cohesive energies of 22 transition metals missed by 0.4 eV per atom on average, and a compound carries its elements' errors in proportion.", "The states at the Fermi level are averaged over about 0.1 eV.", "The formation energy is relative to fcc Ca, fcc Pd (ferromagnetic in r²SCAN, unlike the real metal; the moments lower that metal by about 10 meV per Pd atom) and fcc Au.", "Our list of phases has no other structure of this formula, so none was compared."], "structure": {"cell": {"a": 5.533, "b": 5.549, "c": 7.77}, "sites": [["Ca", "4e", 0, 0.25, 0.627], ["Pd", "4a", 0, 0, 0], ["Au", "4c", 0.25, 0.25, 0.25]], "relaxed_in": "r²SCAN", "before_relaxation": {"source": "a calculated one from the Alexandria database", "space_group": "Imma", "cell": {"a": 5.598, "b": 5.608, "c": 7.827}, "sites": [["Ca", "4e", 0, 0.25, 0.6277], ["Pd", "4a", 0, 0, 0], ["Au", "4c", 0.25, 0.25, 0.25]]}}, "values": {"formation_energy_eV_per_atom": -0.75, "energy_above_hull_meV_per_atom": 2, "cohesive_energy_eV_per_atom": 3.95, "band_gap_eV": 0.0, "states_at_fermi_level_per_eV_per_atom": 0.29, "unenhanced_sommerfeld_coefficient_mJ_per_K2_per_mol_of_atoms": 0.69, "density_g_per_cm3": 9.56, "volume_Å3_per_atom": 19.88, "magnetic_order": "none", "formation_energy_with_spin_orbit_eV_per_atom": -0.763, "band_gap_with_spin_orbit_eV": 0.0, "states_at_fermi_level_with_spin_orbit_per_eV_per_atom": 0.28, "dimensions_of_bonding": 3, "is_polar": false, "nearest_neighbours_Å": {"Pd–Au": 2.76, "Ca–Pd": 3.21}, "neighbours": {"Ca": "6 Pd (2 at 3.21 and 4 at 3.25 Å), 6 Au at 3.24 Å and 4 Ca (2 at 3.36 and 2 at 3.40 Å)", "Pd": "4 Au at 2.76 Å, 2 Pd at 2.77 Å and 6 Ca (2 at 3.21 and 4 at 3.25 Å) [icosahedron]", "Au": "4 Pd at 2.76 Å, 2 Au at 2.77 Å and 6 Ca at 3.24 Å [icosahedron]"}, "lowest_mixture_of_other_formulas": [{"formula": "Ca2Pd3Au", "space_group": "R-3m", "share_of_atoms": 0.667, "formation_energy_eV_per_atom": -0.747, "structure_is_from": "Alexandria"}, {"formula": "CaAu2", "space_group": "Imma", "share_of_atoms": 0.333, "formation_energy_eV_per_atom": -0.763, "structure_is_from": "the Materials Project"}], "energy_above_that_mixture_meV_per_atom": 2}, "notes_on_the_results": {"notes": ["The relaxed crystal is itself among the listed phases, one from Alexandria.", "No lower state came from starting with parallel spins.", "Its electrons could fill whole bands, but these overlap the next by at least 1.36 eV."]}, "run_times": {"relaxation_and_ground_state": ["The learned potential PET-MAD, first guess at the structure, which DFT may not use (6 atoms): 12 s on 4 vCPUs (AMD EPYC).", "Our DFT code, r²SCAN single point, 5 runs (6 atoms): from 9 s (300 k-points, light settings) to 16 s (9×9×9 k-mesh) on 4 vCPUs (AMD EPYC), summing to 61 s.", "Our DFT code, r²SCAN relaxation (6 atoms, 300 k-points, 5 steps): 16 s on 4 vCPUs (AMD EPYC).", "Our DFT code, r²SCAN single point with band energies (6 atoms, 7×7×7 k-mesh, bands at 280 k-points): 8 s on 16 vCPUs (AMD EPYC).", "Our DFT code, r²SCAN single point with density of states (6 atoms, 6×6×6 k-mesh, 12×12×12 k-mesh for the density of states): 16 s on 4 vCPUs (AMD EPYC).", "Our DFT code, r²SCAN+SOC single point with density of states (6 atoms, 6×6×6 k-mesh, 12×12×12 k-mesh for the density of states): 22 s on 16 vCPUs (AMD EPYC).", "Together these used 15 vCPU-minutes."]}}